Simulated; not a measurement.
{"formula": "YSc2In", "space_group": "I-4m2", "property": "relaxed structure and formation energy", "method": {"name": "r²SCAN", "program": "dft", "known_error": "On alloys and other crystals with few anions or none in our tests, it missed measured formation enthalpies by 0.05 eV per atom and volumes by 1.5% on average. Its competing phases and elements may have used any of our builds. Put on one zero, their energies agreed within 0.13 meV per atom in nine of ten, but about one magnetic run in fifty ended in another state."}, "notes": ["A learned potential took the relaxation's first steps, and DFT finished it. No distortion of lower symmetry was looked for, except any that an order of spins or orbitals brings, so the crystal may be unstable against one.", "The hull is built from a list of measured and predicted phases of these elements, in the same method. Most of those were relaxed by a learned potential and then loosely by DFT, which in a few left the potential's cell as it was.", "In our tests the cohesive energies of 22 transition metals missed by 0.4 eV per atom on average, and a compound carries its elements' errors in proportion.", "The states at the Fermi level are averaged over about 0.1 eV.", "A label such as Sc1 counts that element's sites, in the structure's order.", "The formation energy is relative to hcp Y (ferromagnetic in r²SCAN, unlike the real metal; the moments lower that metal by about 40 meV per Y atom), hcp Sc (ferromagnetic in r²SCAN, unlike the real metal; the moments lower that metal by about 40 meV per Sc atom) and tetragonal In.", "Our list of phases has no other structure of this formula, so none was compared.", "r²SCAN can give a metal moments that are too large, or that the real one lacks, and can choose the wrong order."], "values": {"formation_energy_eV_per_atom": -0.299, "energy_above_hull_meV_per_atom": 79, "cohesive_energy_eV_per_atom": 3.94, "band_gap_eV": 0.0, "states_at_fermi_level_per_eV_per_atom": 0.47, "unenhanced_sommerfeld_coefficient_mJ_per_K2_per_mol_of_atoms": 1.12, "density_g_per_cm3": 4.84, "volume_Å3_per_atom": 25.18, "magnetic_order": "ferromagnetic", "kind_of_order_is_decided_in_this_method": true, "net_moment_μB_per_formula_unit": 2.03, "dimensions_of_bonding": 3, "is_polar": false, "nearest_neighbours_Å": {"Sc–In": 3.27, "Y–Sc": 3.27}, "neighbours": {"Y": "8 Sc (4 at 3.27 and 4 at 3.30 Å) and 4 In at 3.30 Å [cuboctahedron]", "Sc1": "4 Y at 3.27 Å, 4 Sc at 3.30 Å and 4 In at 3.30 Å [cuboctahedron]", "Sc2": "4 In at 3.27 Å, 4 Y at 3.30 Å and 4 Sc at 3.30 Å [cuboctahedron]", "In": "8 Sc (4 at 3.27 and 4 at 3.30 Å) and 4 Y at 3.30 Å [cuboctahedron]"}, "lowest_mixture_of_other_formulas": [{"formula": "Sc3In", "space_group": "P6_3/mmc", "share_of_atoms": 0.667, "formation_energy_eV_per_atom": -0.382, "structure_is_from": "the Materials Project"}, {"formula": "Y2In", "space_group": "P6_3/mmc", "share_of_atoms": 0.25, "formation_energy_eV_per_atom": -0.495, "structure_is_from": "the Materials Project"}, {"formula": "Y", "share_of_atoms": 0.083}], "energy_above_that_mixture_meV_per_atom": 79}, "structure": {"cell": {"a": 4.624, "c": 9.42}, "sites": [["Y", "2a", 0, 0, 0], ["Sc", "2b", 0, 0, 0.5], ["Sc", "2c", 0, 0.5, 0.25], ["In", "2d", 0, 0.5, 0.75]], "relaxed_in": "r²SCAN", "before_relaxation": {"source": "a calculated one from the Alexandria database", "space_group": "I-4m2", "cell": {"a": 4.539, "c": 9.7}, "sites": [["Y", "2a", 0, 0, 0], ["Sc", "2b", 0, 0, 0.5], ["Sc", "2c", 0, 0.5, 0.25], ["In", "2d", 0, 0.5, 0.75]]}}, "run_times": {"relaxation_and_ground_state": ["The learned potential PET-MAD, first guess at the structure, which DFT may not use (4 atoms): 13 s on 4 vCPUs (AMD EPYC).", "r²SCAN single point, 11 runs: from 11 s (4 atoms, 5×5×5 k-mesh, spin-polarised) to 34 s (8 atoms, 196 k-points, spin-polarised, light settings) on 4 vCPUs (Intel Xeon), summing to 3.7 min.", "r²SCAN single point, 8 runs (spin-polarised): from 21 s (8 atoms, 256 k-points, light settings) to 4.8 min (16 atoms, 576 k-points) on 16 vCPUs (Intel Xeon), summing to 12 min.", "r²SCAN relaxation (4 atoms, 400 k-points, spin-polarised, 5 steps): 39 s on 4 vCPUs (Intel Xeon).", "r²SCAN relaxation, 5 runs (spin-polarised): from 25 s (4 atoms, 2,025 k-points, 4 steps) to 66 s (16 atoms, 90 k-points, 5 steps) on 16 vCPUs (Intel Xeon), summing to 3.1 min.", "r²SCAN single point with band energies (4 atoms, 2,304 k-points, bands at 199 k-points, spin-polarised): 35 s on 16 vCPUs (Intel Xeon).", "Together these used 4.5 vCPU-hours."]}}